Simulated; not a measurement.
{"formula": "Sn4AsSeS2", "space_group": "P2/m", "property": "relaxed structure and formation energy", "method": {"name": "r²SCAN+rVV10", "program": "dft"}, "notes": ["A learned potential took the relaxation's first steps, and DFT finished it. No distortion of lower symmetry was looked for, except any that an order of spins or orbitals brings, so the crystal may be unstable against one.", "The values with spin–orbit coupling rest on a further run, with no atom moved. All the others leave it out.", "The hull is built from a list of measured and predicted phases of these elements, in the same method. Most of those were relaxed by a learned potential and then loosely by DFT, which in a few left the potential's cell as it was.", "The states at the Fermi level are averaged over about 0.1 eV.", "A label such as Sn1 counts that element's sites, in the structure's order.", "Our list of phases has no other structure of this formula, so none was compared."], "structure": {"cell": {"a": 7.087, "b": 4.097, "c": 7.141, "beta": 109.63}, "sites": [["Sn", "2m", 0.2554, 0, 0.7579], ["Sn", "2n", 0.2495, 0.5, 0.2434], ["As", "1a", 0, 0, 0], ["Se", "1f", 0, 0.5, 0.5], ["S", "1e", 0.5, 0.5, 0], ["S", "1g", 0.5, 0, 0.5]], "relaxed_in": "r²SCAN+rVV10", "before_relaxation": {"source": "a calculated one from the Alexandria database", "space_group": "P2/m", "cell": {"a": 7.183, "b": 4.13, "c": 7.224, "beta": 109.49}, "sites": [["Sn", "2m", 0.2565, 0, 0.7572], ["Sn", "2n", 0.2496, 0.5, 0.2431], ["As", "1a", 0, 0, 0], ["Se", "1f", 0, 0.5, 0.5], ["S", "1e", 0.5, 0.5, 0], ["S", "1g", 0.5, 0, 0.5]]}}, "values": {"formation_energy_eV_per_atom": -0.314, "energy_above_hull_meV_per_atom": 90, "cohesive_energy_eV_per_atom": 3.54, "band_gap_eV": 0.0, "states_at_fermi_level_per_eV_per_atom": 0.31, "unenhanced_sommerfeld_coefficient_mJ_per_K2_per_mol_of_atoms": 0.73, "density_g_per_cm3": 5.89, "volume_Å3_per_atom": 24.41, "magnetic_order": "none", "formation_energy_with_spin_orbit_eV_per_atom": -0.305, "band_gap_with_spin_orbit_eV": 0.0, "states_at_fermi_level_with_spin_orbit_per_eV_per_atom": 0.31, "dimensions_of_bonding": 3, "is_polar": false, "nearest_neighbours_Å": {"Sn–S": 2.86, "Sn–As": 2.88, "Sn–Se": 2.94}, "neighbours": {"Sn1": "3 S (2 at 2.86 and 1 at 2.92 Å), 1 As at 2.89 Å and 2 Se at 2.94 Å [SnS₃AsSe₂ octahedron]", "Sn2": "3 S (1 at 2.87 and 2 at 2.92 Å), 2 As at 2.88 Å and 1 Se at 2.94 Å [SnS₃As₂Se octahedron]", "As": "6 Sn (4 at 2.88 and 2 at 2.89 Å)", "Se": "6 Sn at 2.94 Å", "S1": "6 Sn (4 at 2.86 and 2 at 2.87 Å)", "S2": "6 Sn at 2.92 Å"}, "shortest_distances_of_other_pairs_Å": {"Sn–Sn": 3.99}, "lowest_mixture_of_other_formulas": [{"formula": "SnS", "space_group": "Pnma", "share_of_atoms": 0.5, "formation_energy_eV_per_atom": -0.522, "structure_is_from": "the Materials Project"}, {"formula": "SnSe", "space_group": "Pnma", "share_of_atoms": 0.25, "formation_energy_eV_per_atom": -0.478, "structure_is_from": "the Materials Project"}, {"formula": "SnAs", "space_group": "I4mm", "share_of_atoms": 0.25, "formation_energy_eV_per_atom": -0.094, "structure_is_by_analogy": true}], "energy_above_that_mixture_meV_per_atom": 90}, "notes_on_the_results": {"notes": ["Through its 1 As, 2 Se and 3 S, Sn1 shares edges with 12 Sn, and corners with 6 Sn (Sn–S/As/Se–Sn 180°). Through its 2 As, 1 Se and 3 S, Sn2 shares edges with 12 Sn, and corners with 6 Sn (Sn–S/As/Se–Sn 180°).", "The formation energy is relative to grey Sn, grey As, trigonal Se and orthorhombic S₈.", "No lower state came from starting with parallel or opposed spins."], "on_the_method": {"known_error": "On compounds with a large volume per atom in our tests, it missed measured formation enthalpies by 0.06 eV per atom and volumes by 1.7% on average. Its competing phases and elements may have used any of our builds. Put on one zero, their energies agreed within 0.13 meV per atom in nine of ten, but about one magnetic run in fifty ended in another state."}}, "run_times": {"relaxation_and_ground_state": ["The learned potential PET-MAD, first guess at the structure, which DFT may not use (8 atoms): 13 s on 4 vCPUs (AMD EPYC).", "r²SCAN+rVV10 single point, 6 runs (8 atoms): from 11 s (168 k-points, light settings) to 14 s (216 k-points, light settings) on 4 vCPUs (AMD EPYC), summing to 75 s.", "r²SCAN+rVV10 single point, 6 runs (spin-polarised, light settings): from 8 s (8 atoms, 168 k-points) to 13 s (16 atoms, 108 k-points) on 16 vCPUs (AMD EPYC), summing to 63 s.", "r²SCAN+rVV10 relaxation, 2 runs (8 atoms, 6 steps): 13 s (210 k-points) and 22 s (432 k-points) on 16 vCPUs (AMD EPYC).", "r²SCAN+rVV10 single point with band energies (8 atoms, 240 k-points, bands at 324 k-points): 14 s on 16 vCPUs (AMD EPYC).", "r²SCAN+rVV10 single point with density of states (8 atoms, 96 k-points, 768-point k-mesh for the density of states): 14 s on 16 vCPUs (AMD EPYC).", "r²SCAN+rVV10+SOC single point with density of states (8 atoms, 96 k-points, 768-point k-mesh for the density of states): 24 s on 16 vCPUs (AMD EPYC).", "Together these used 46 vCPU-minutes."]}}